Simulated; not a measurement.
{"formula": "ZrNb2", "space_group": "I4/mmm", "property": "relaxed structure and formation energy", "method": {"name": "r²SCAN", "program": "dft", "known_error": "On alloys and other crystals with few anions or none in our tests, it missed measured formation enthalpies by 0.05 eV per atom and volumes by 1.5% on average. Its competing phases and elements may have used any of our builds. Put on one zero, their energies agreed within 0.13 meV per atom in nine of ten, but about one magnetic run in fifty ended in another state."}, "notes": ["A learned potential took the relaxation's first steps, and DFT finished it. No distortion of lower symmetry was looked for, except any that an order of spins or orbitals brings, so the crystal may be unstable against one.", "The hull is built from a list of measured and predicted phases of these elements, in the same method. Most of those were relaxed by a learned potential and then loosely by DFT, which in a few left the potential's cell as it was.", "In our tests the cohesive energies of 22 transition metals missed by 0.4 eV per atom on average, and a compound carries its elements' errors in proportion.", "The states at the Fermi level are averaged over about 0.1 eV.", "The formation energy is relative to ω-Zr (lower in r²SCAN than its usual form) and bcc Nb."], "structure": {"cell": {"a": 3.382, "c": 10.35}, "sites": [["Zr", "2a", 0, 0, 0], ["Nb", "4e", 0, 0, 0.3176]], "relaxed_in": "r²SCAN", "before_relaxation": {"source": "a calculated one, made by putting other elements into a structure from the Materials Project or the Crystallography Open Database and relaxing it with the learned potential PET-OMat", "space_group": "I4/mmm", "cell": {"a": 3.405, "c": 10.3}, "sites": [["Zr", "2a", 0, 0, 0], ["Nb", "4e", 0, 0, 0.3181]]}}, "values": {"formation_energy_eV_per_atom": 0.055, "energy_above_hull_meV_per_atom": 55, "cohesive_energy_eV_per_atom": 6.13, "band_gap_eV": 0.0, "states_at_fermi_level_per_eV_per_atom": 1.36, "unenhanced_sommerfeld_coefficient_mJ_per_K2_per_mol_of_atoms": 3.21, "density_g_per_cm3": 7.77, "volume_Å3_per_atom": 19.73, "magnetic_order": "none", "dimensions_of_bonding": 3, "is_polar": false, "nearest_neighbours_Å": {"Nb–Nb": 2.77, "Zr–Nb": 3.05}, "neighbours": {"Zr": "10 Nb (8 at 3.05 and 2 at 3.29 Å) and 4 Zr at 3.38 Å", "Nb": "8 Nb (4 at 2.77 and 4 at 3.38 Å) and 5 Zr (4 at 3.05 and 1 at 3.29 Å)"}, "lowest_mixture_of_other_formulas": [{"formula": "Nb", "share_of_atoms": 0.667}, {"formula": "Zr", "share_of_atoms": 0.333}], "energy_above_that_mixture_meV_per_atom": 55}, "notes_on_the_results": {"notes": ["Another structure of this formula, one built by analogy with a form of ZrV₂, in space group P6_3/mmc, lies 29 meV per atom below the crystal. That structure has a formation energy of 0.027 eV per atom and 20.1 Å³ per atom, and is listed with 12 atoms in its primitive cell. On its own mesh of k-points, that structure's gap is zero in r²SCAN.", "No lower state came from starting with parallel or opposed spins."]}, "run_times": {"relaxation_and_ground_state": ["The learned potential PET-MAD, first guess at the structure, which DFT may not use (3 atoms): 22 s on 4 vCPUs (AMD EPYC).", "r²SCAN single point, 13 runs: from 2 s (3 atoms, 576 k-points, light settings) to 17 s (6 atoms, 256 k-points, spin-polarised, light settings) on 4 vCPUs, summing to 93 s.", "r²SCAN single point (6 atoms, 256 k-points, spin-polarised, light settings): 3 s on one H100 GPU.", "r²SCAN single point (6 atoms, 288 k-points, spin-polarised, light settings): 8 s on 16 vCPUs (AMD EPYC).", "r²SCAN relaxation (3 atoms, 800 k-points, 5 steps): 11 s on 4 vCPUs (Intel Xeon Platinum 8488C).", "r²SCAN relaxation (3 atoms, 4,000 k-points, 5 steps): 13 s on 16 vCPUs (AMD EPYC).", "r²SCAN single point with band energies (3 atoms, 800 k-points, bands at 348 k-points): 10 s on 4 vCPUs (Intel Xeon 6975P-C).", "Together these used 15 vCPU-minutes and 3 s of an H100."]}}